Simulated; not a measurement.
{"fragment": "Al(CH3)3", "formula": "AlC3H9", "face": "Al₃Ti(110)", "about": "Part of a network of reactions for the thermal atomic layer deposition of Al3Ti on itself. The slab was cut from the crystal at rev-vdW-DF2's lattice (a = 3.833, c = 8.610 Å), and is 8.1 Å thick, with its lowest 57% of atoms held and Al outermost. In rev-vdW-DF2 it had the lowest surface energy of 23 endings of 9 low-index faces that aren't polar, each in its smallest cell, at chemical potentials midway between those of the film's equilibria with its two neighbouring solids. In rev-vdW-DF2's tests of this slab with Cl, CO and an adatom, a finer k-mesh than the energies' moved an energy of adsorption by up to 0.03 eV (1.9%), a wider cell (where the site was the same) by 0.007 eV (0.5%), and more held layers by 0.07 eV (4.5%), where the percentages are of those energies' mean size.", "method": "Plane-wave PAW DFT. rev-vdW-DF2 made the structures and vibrations, from starts that learned potentials proposed, and r²SCAN+rVV10, optB88-vdW and RPBE are single points on those structures. optB88-vdW is close kin to rev-vdW-DF2, so their agreement shows little, and RPBE has no dispersion, so it binds large fragments too weakly. A star marks what is adsorbed. Each fragment is alone in its cell on a clean face, where a film that grows is crowded and rough. Energies are electronic, with no zero-point energy unless they say so. The slab is Al66Ti18, with its lowest 48 atoms held, in a cell of 1.40 nm² by 25 Å, with a dipole correction. Its k-mesh is 2×2 shifted for structures and 3×3 shifted for energies, which are extrapolated from a Gaussian smearing of 0.2 eV. Each energy had a search for lower electronic states. rev-vdW-DF2's also tested for a magnet, and the other methods have spin only where it found one. Free molecules and solids were relaxed in rev-vdW-DF2 too, in cells and meshes of their own, and each method has one cutoff for them and the slab. Atoms count as bonded within 1.22 times the sum of their covalent radii plus 0.1 Å, and hollows of different stacking aren't told apart. Wavenumbers are with the slab held still, so by the reduced mass the stretch of a bond to one of its atoms is too low, by up to about half where that atom is much the lighter.", "search": "The learned potential PET-MAD relaxed 112 starts, which were made by bringing the free molecule down onto the face, and as that could put its centre on the slab, 48 more that were docked. It then tried 64 changes to the lowest. Another learned potential relaxed 144 more starts. DFT relaxed 5 of the proposed structures.", "known_errors": ["Against 9 binding energies of H, O and small molecules on Ru, Rh and Ir, derived from measurements, the mean absolute error was 0.33 eV (29% of the mean size) in rev-vdW-DF2, 0.49 (43%) in r²SCAN+rVV10, 0.33 (29%) in optB88-vdW and 0.29 (25%) in RPBE. In rev-vdW-DF2, all of them were too strong. RPBE's error is mostly that of NH₃ and two alkanes, which it binds too weakly or not at all. In rev-vdW-DF2, 7 differences between them of over 0.2 eV (0.61 on average) were 25% off, and 100% had the right sign. So rev-vdW-DF2 missed our pass mark (0.2 eV and 25%, with differences under 50% off and 85% right in sign). Trends between faces are barely tested. No measured case had a halogen, a precursor or a large ligand, or was on Mo or a compound.", "In all 26 whole reactions that were checked against tabulated enthalpies (of metal halides, carbonyls and RuO₄), all four methods put the way from the gaseous precursor to the film too far uphill, by a mean 1.6 to 1.9 eV a molecule (47% to 57% of the mean size). Their spread doesn't show this error, and how it's shared among the steps is unknown.", "A random 75 early fragments were searched again, about three times as hard and from another seed. In rev-vdW-DF2 that found a state over 0.1 eV lower (3% of a mean formation energy) in 6 of them, by at most 0.8 eV. The larger ones among them had had about 50 to 65 starts on PET-MAD, where later ones have 112."], "first_starts_that_became_something_else_on_PET-MAD": {"Al(CH3)2* + CH3*": 2}, "adsorption_energy_eV": {"reaction": "Al(CH3)3(g) → Al(CH3)3*", "rev-vdW-DF2": -0.94, "r²SCAN+rVV10": -1.12, "optB88-vdW": -0.89, "RPBE": -0.05, "range": "1.07 eV, 143% of their mean size (0.23 eV without RPBE)", "signs": "agree"}, "formation_energy_eV": {"reaction": "Al(solid) + 3 CH4(g) → Al(CH3)3* + 1.5 H2(g)", "rev-vdW-DF2": 1.07, "r²SCAN+rVV10": 1.05, "optB88-vdW": 0.93, "RPBE": 2.06, "range": "1.13 eV, 88% of their mean size (0.14 eV without RPBE)", "signs": "agree"}, "desorption": {"about": "Whole, by detailed balance with an ideal gas, assuming that every collision sticks with no barrier, on 15 sites a nm². It may react sooner. The adsorbate's atoms vibrate harmonically on a rigid slab, with imaginary modes and those under 50 cm⁻¹ raised to that, which understates the entropy of what is loosely bound.", "°C": [200, 300, 400], "rev-vdW-DF2_zero_point_change_on_adsorbing_eV": 0.03, "free_energy_of_adsorption_at_10_Pa_eV": {"rev-vdW-DF2": [0.45, 0.73, 1.01], "r²SCAN+rVV10": [0.27, 0.55, 0.83], "optB88-vdW": [0.51, 0.79, 1.06]}, "log10_rate_constant_per_s": {"rev-vdW-DF2": [8.8, 10.4, 11.5], "r²SCAN+rVV10": [6.9, 8.8, 10.1], "optB88-vdW": [9.4, 10.8, 11.9], "range": [2.5, 2.0, 1.8]}, "unbound_at_this_structure_or_too_weakly_bound_for_a_rate_in": ["RPBE"]}, "in_rev-vdW-DF2": {"bonded": "Al to 2 Al and 1 Ti; C to 1 Al (×2)", "bonds_to_the_slab_Å": {"Al1–Al(s)": [2.61, 2.62], "Al1–Ti(s)": [2.88], "C2–Al(s)": [2.19], "C6–Al(s)": [2.19]}, "own_bonds_Å": {"Al1–C2": 2.25, "Al1–C6": 2.25, "Al1–C10": 1.98}, "bader_charge_e": -1.03, "bader_charges_e": {"Al1": 1.34, "C2": -0.86, "C6": -0.86, "C10": -0.69}, "work_function_eV": {"clean": 4.3, "with_it": 4.08}, "d_band_centre_of_the_bonded_atoms_when_clean_eV": 1.23, "largest_move_of_a_slab_atom_Å": 0.14, "wavenumbers_cm-1": "55 92 105 111 113 125 140 177 195 240 284 301 361 373 526 563 605 613 654 657 670 1179 1183 1207 1371 1385 1385 1394 1396 1411 2908 2913 2915 2966 2974 2979 2982 2993 2996", "structure_Å": "Al1 0.00 0.00 1.57; C2 -1.58 1.44 2.29; H3 -2.53 0.91 2.46; H4 -0.98 1.30 3.21; H5 -1.79 2.52 2.30; C6 1.61 1.40 2.30; H7 2.58 0.89 2.42; H8 1.04 1.20 3.22; H9 1.80 2.48 2.34; C10 -0.03 -1.30 3.06; H11 -0.92 -1.96 2.99; H12 -0.06 -0.82 4.06; H13 0.86 -1.95 3.03; Ti(s) 0.01 -0.50 -1.26; Al(s) 1.43 1.64 0.13; Al(s) -1.41 1.65 0.12"}, "doubts": ["Some of these results are doubtful; see the notes after them."], "notes_on_the_results": {"doubts": ["In DFT 3 of its 5 starts didn't stay whole, and the lowest of those became Al(CH3)* + 2 CH3*, so this minimum may be a high and short-lived one, whose energy is no guide to how strongly the face binds it."]}, "run_times": ["a search for a fragment's poses with the learned potential PET-MAD (97 atoms): 842 s on 16 vCPUs (AMD EPYC).", "relaxations with a learned potential, and not DFT (97 atoms): 43 s on one shared H100.", "rev-vdW-DF2 relaxation of a slab, 6 runs (84 to 97 atoms): 22 to 672 s each on 16 vCPUs (AMD EPYC, Intel Xeon).", "rev-vdW-DF2 single point on a slab, with a search for lower electronic states, 3 runs (84 to 97 atoms): 16 to 228 s each on 16 vCPUs (AMD EPYC).", "r²SCAN+rVV10 single point on a slab, with a search for lower electronic states, 2 runs (84 to 97 atoms): 87 to 126 s each on 16 vCPUs (AMD EPYC).", "optB88-vdW single point on a slab, with a search for lower electronic states, 2 runs (84 to 97 atoms): 23 to 108 s each on 16 vCPUs (AMD EPYC, Intel Xeon).", "RPBE single point on a slab, with a search for lower electronic states, 2 runs (84 to 97 atoms): 21 to 71 s each on 16 vCPUs (AMD EPYC, Intel Xeon).", "rev-vdW-DF2 force constants of an adsorbate by finite differences in the DFT code, 3 runs (97 atoms): 296 to 411 s each on 16 vCPUs (AMD EPYC, Intel Xeon)."]}